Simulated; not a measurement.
{"series": "Loss of an alkene from OEt in Ge(OEt)Z3, in the gas", "what_changes": "the ligand Z, which stays", "about": "These values are gathered from the members' own records, and the series may have further members that aren't given here. A pair of members is compared in the methods that have both. The methods disagree on it if two put it in opposite orders, each by more than any stated margin, and it's otherwise too close to tell if one is within that margin. Signs are counted likewise. A percentage is null where the mean size is within the margin. Agreement between methods doesn't show that they're right.", "quantities": [{"quantity": "the reaction's enthalpy at 298 K, in kJ/mol", "methods_and_checks": ["Single points, in Gaussian bases, on PBE0-D3(BJ) structures, with shared vibrational and spin–orbit terms. CCSD(T) is in a triple-zeta basis, with MP2's correction to quadruple zeta. A member may never have been made. The check that follows covers only the members that are marked as within it. On 16 measured enthalpies of reductive elimination (of H2, CH4, SiH4 or a halogen, mostly from groups 13 and 14), ωB97M-V is off by a mean of 11 kJ/mol (3.7%), and passes the marks that were set beforehand."], "members": [{"member": "GeH3(OEt) (Z = H)", "ωB97M-V": 58.4, "PBE0-D3(BJ)": 70.7, "r²SCAN-D4": 65.1, "ωB97M(2)": 60.3, "CCSD(T)": 54.2}, {"member": "GeMe3(OEt) (Z = Me)", "ωB97M-V": 57.5, "PBE0-D3(BJ)": 69.5, "r²SCAN-D4": 63.5, "ωB97M(2)": 59.0, "CCSD(T)": 53.4}, {"member": "GeCl3(OEt) (Z = Cl)", "ωB97M-V": 62.1, "PBE0-D3(BJ)": 74.1, "r²SCAN-D4": 68.3, "ωB97M(2)": 65.0, "CCSD(T)": 59.0}, {"member": "Ge(OEt)4 (Z = OEt, ethoxo)", "ωB97M-V": 58.1, "PBE0-D3(BJ)": 68.7, "r²SCAN-D4": 62.8, "ωB97M(2)": 58.3, "CCSD(T)": 52.8}], "agreement": {"margin": 4.0, "all methods": {"on_each_member's_sign": {"agree": 4, "disagree": 0}, "on_each_pair's_order": {"agree": 1, "disagree": 0, "too_close_to_tell": 5}}, "PBE0-D3(BJ) against ωB97M-V": {"on_each_member's_sign": {"agree": 4, "disagree": 0}, "on_each_pair's_order": {"agree": 1, "disagree": 0, "too_close_to_tell": 5}, "mean_difference": 11.7, "mean_absolute_difference_as_percent_of_the_mean_size": 19.9, "mean_absolute_difference_in_changes_between_members_as_percent_of_their_mean_size": null}, "r²SCAN-D4 against ωB97M-V": {"on_each_member's_sign": {"agree": 4, "disagree": 0}, "on_each_pair's_order": {"agree": 1, "disagree": 0, "too_close_to_tell": 5}, "mean_difference": 5.9, "mean_absolute_difference_as_percent_of_the_mean_size": 10.0, "mean_absolute_difference_in_changes_between_members_as_percent_of_their_mean_size": null}, "ωB97M(2) against ωB97M-V": {"on_each_member's_sign": {"agree": 4, "disagree": 0}, "on_each_pair's_order": {"agree": 1, "disagree": 0, "too_close_to_tell": 5}, "mean_difference": 1.62, "mean_absolute_difference_as_percent_of_the_mean_size": 2.8, "mean_absolute_difference_in_changes_between_members_as_percent_of_their_mean_size": null}, "CCSD(T) against ωB97M-V": {"on_each_member's_sign": {"agree": 4, "disagree": 0}, "on_each_pair's_order": {"agree": 1, "disagree": 0, "too_close_to_tell": 5}, "mean_difference": -4.18, "mean_absolute_difference_as_percent_of_the_mean_size": 7.1, "mean_absolute_difference_in_changes_between_members_as_percent_of_their_mean_size": null}}}, {"quantity": "the saddle point's enthalpy over the separate reactants at 298 K, in kJ/mol", "methods_and_checks": ["Single points, in Gaussian bases, on PBE0-D3(BJ) structures, with shared vibrational and spin–orbit terms. CCSD(T) is in a triple-zeta basis, with MP2's correction to quadruple zeta. A member may never have been made. The check that follows covers only the members that are marked as within it. A check on 9 measured activation energies (of β-hydride elimination from alkyls of B, Al and Ga, and of the decay of SiH4, Si2H6 and GeH4) missed its marks, as only 5 gave a saddle in PBE0. With ωB97M-V added for such saddles, 9 of the same cases give one, and ωB97M-V is off by a mean of 10 kJ/mol (6.3%), and most on Si2H6, whose saddle lies under its products. Its changes between like molecules are 83% off, and too few are clear for a verdict."], "members": [{"member": "GeH3(OEt) (Z = H)", "ωB97M-V": 262.2, "PBE0-D3(BJ)": 257.1, "r²SCAN-D4": 243.8, "ωB97M(2)": 263.6, "CCSD(T)": 265.4}, {"member": "GeMe3(OEt) (Z = Me)", "ωB97M-V": 262.9, "PBE0-D3(BJ)": 258.5, "r²SCAN-D4": 247.9, "ωB97M(2)": 264.7, "CCSD(T)": 266.1}, {"member": "GeCl3(OEt) (Z = Cl)", "ωB97M-V": 243.8, "PBE0-D3(BJ)": 240.0, "r²SCAN-D4": 225.2, "ωB97M(2)": 244.5, "CCSD(T)": 248.5}, {"member": "Ge(OEt)4 (Z = OEt, ethoxo)", "ωB97M-V": 255.5, "PBE0-D3(BJ)": 251.2, "r²SCAN-D4": 236.2, "ωB97M(2)": 255.0, "CCSD(T)": 258.2}], "agreement": {"margin": 4.0, "all methods": {"on_each_member's_sign": {"agree": 4, "disagree": 0}, "on_each_pair's_order": {"agree": 5, "disagree": 0, "too_close_to_tell": 1}}, "PBE0-D3(BJ) against ωB97M-V": {"on_each_member's_sign": {"agree": 4, "disagree": 0}, "on_each_pair's_order": {"agree": 5, "disagree": 0, "too_close_to_tell": 1}, "mean_difference": -4.4, "mean_absolute_difference_as_percent_of_the_mean_size": 1.7, "mean_absolute_difference_in_changes_between_members_as_percent_of_their_mean_size": 6.2}, "r²SCAN-D4 against ωB97M-V": {"on_each_member's_sign": {"agree": 4, "disagree": 0}, "on_each_pair's_order": {"agree": 5, "disagree": 0, "too_close_to_tell": 1}, "mean_difference": -17.8, "mean_absolute_difference_as_percent_of_the_mean_size": 7.0, "mean_absolute_difference_in_changes_between_members_as_percent_of_their_mean_size": 20.5}, "ωB97M(2) against ωB97M-V": {"on_each_member's_sign": {"agree": 4, "disagree": 0}, "on_each_pair's_order": {"agree": 5, "disagree": 0, "too_close_to_tell": 1}, "mean_difference": 0.85, "mean_absolute_difference_as_percent_of_the_mean_size": 0.4, "mean_absolute_difference_in_changes_between_members_as_percent_of_their_mean_size": 11.9}, "CCSD(T) against ωB97M-V": {"on_each_member's_sign": {"agree": 4, "disagree": 0}, "on_each_pair's_order": {"agree": 5, "disagree": 0, "too_close_to_tell": 1}, "mean_difference": 3.45, "mean_absolute_difference_as_percent_of_the_mean_size": 1.3, "mean_absolute_difference_in_changes_between_members_as_percent_of_their_mean_size": 9.4}}}]}